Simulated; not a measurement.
{"film": "Ru", "face": "Ru(0001)", "precursor": "Ru(PF3)5", "co_reactants": ["H2"], "about": "A calculated cycle of thermal atomic layer deposition (ALD), in growth on one face of the film itself, so it says nothing of nucleation on another material. Its values are calculated, and use a measurement only where they say so. The precursor and the process may never have been tried, and volatility wasn't calculated. * marks an adsorbed species, (g) a gas and (s) a solid. Formulas show which atoms are joined, and no multiple bonds.", "caveat": "In rev-vdW-DF2's tests of this slab with Cl, CO and an adatom, a finer k-mesh than the energies' moved an energy of adsorption by up to 0.01 eV (0.5%), a wider cell (where the site was the same) by 0.01 eV (0.6%), and more held layers by 0.07 eV (3.3%), where the percentages are of those energies' mean size.", "series": ["Thermal ALD on Ru(0001) with H2, in which the metal's precursor changes", "Thermal ALD on Ru(0001) from Ru(PF3)5, in which the co-reactant changes", "Thermal ALD from Ru(PF3)5 and H2, in which the film or its face changes"], "conditions": "Ru(PF3)5 at 10 Pa for 2 s, then H2 at 100 Pa for 10 s, each followed by 5 s in vacuum.", "method": {"slab": "The slab was cut from the crystal at rev-vdW-DF2's lattice (a = 2.711, c = 4.276 Å), and is 6.4 Å thick, with its lowest 50% of atoms held.", "dft": "Plane-wave PAW DFT in our DFT code. Each adsorbed fragment and each step was calculated alone on a slab about 11 to 14 Å wide. Learned potentials proposed poses and paths, and rev-vdW-DF2 gave the structures and the adsorbates' harmonic vibrations. r²SCAN+rVV10, optB88-vdW and RPBE are single points on those. optB88-vdW is close kin to rev-vdW-DF2, so their agreement shows little. RPBE has no dispersion, and can leave a molecule unbound on those structures, which acts as a false barrier to its landing, so its kinetics means little for bulky precursors.", "network": "The steps were listed by rule: the loss of each ligand, the scissions of small fragments, chosen transfers of H and of ligands, and the ways to volatile products. A step outside that list may be faster. A metal complex or silane that any of our cycles doses is taken only in the pose in which it lands, even where a step makes it on the face. Some have a form that is lower by 0.2 to about 2 eV, so such a step can be far too slow.", "rates": "Harmonic transition-state theory, on the adsorbates' own modes less a saddle's lowest, with those under 50 cm⁻¹ raised to that, and ideal gases with their full entropy. There's no tunnelling, and equivalent paths count once. Diffusion and a molecule's landing in its adsorbed state are assumed to have no barrier. An atom joins or leaves a solid, with no barrier, as a bare adatom. On a flat face a lone one usually lies well above the solid, so the last ligand may leave more easily at a real step or island. A metal atom can also do so with one of the face's O, as at a kink, and in a further run with one halogen. Either can give etching, which may or may not be real. Where DFT's layers of a compound film's own elements, or of Al or Zn, gather into islands, atoms also pass straight between those and the solids, which can speed etching as well as growth, though a step's values are a lone adatom's. Other atoms first have to leave theirs.", "simulation": "Our own mean-field rate equations, with 15 sites a nm² and nothing fitted to measurements, ran from the clean face for up to 100 cycles. Residues can go on building up for thousands, so even a growth that isn't marked as still changing may later fall, or stop. By-products never return, one with a metal, Si or B but no C or H leaves no faster than its vapour pressure in that functional allows (where it isn't also a reactant, and the calculated solids and 100 Pa of O2 can make it up; RPBE's is often many powers of ten above the others', and can give false etching), and the face keeps its structure. In a cycle, residues stay on top and block the face, and a solid that their chemical potentials favour is only noted. The precursor was also run by itself, on the steps that all its cycles on this face share, and once more with its metal's carbides, nitrides, oxides and phosphides free to grow and one atomic layer of the film within reach. Any carbon of its own can also become graphite, with no barrier, in a third such run, and in no other. In those three its own O, and its N except on a nitride, are crowded as its other fragments are. No other solid has a surface of its own, so the model can miss the growth of an oxide that ends a real window. The cycles ended sooner only where they repeated exactly, or were very slow to integrate. Any others are marked as still changing if their deposit varied by over 5% plus 0.005 atoms a nm² in the last 30, unless they swing. A swing's mean can depend on the time steps. Bare foreign adatoms that are under 1e-20 a site name no solid, unless the face also holds islands of them, or bare carbon chains.", "crowding": "A fragment's binding weakens as in DFT's layers of it, or of one with the same two or more atoms other than H, and steeply beyond the densest, which a small cell can make too sharp for a large ligand. Any other, and NH3, is raised by the layer's spreading pressure times its van der Waals footprint, and if it's volatile by at most its binding. Any attraction in DFT's layers is left out, unless single atoms gather into islands. A gas with a calculated vapour pressure counts as volatile above 1e-4 Pa, a sharp switch that can itself start or stop the growth. Only this cycle's own layers lend their curves, so another cycle on this face may crowd the same fragment differently. A molecule that may lie on top of the layer takes almost no room, so one that evaporates slowly can pile up past a layer. A metal complex's saddle is raised as its reactants are, and any other by the mean of its two sides. There are no hydrogen bonds between unlike species, so NH3 and H2O are hindered too much. In 5678 of our rev-vdW-DF2 calculations of a fragment or a saddle in a layer of another, made after this rule was chosen, the mean rise was 0.52 eV, and 0.80 eV by this rule, whose mean error was 0.50 eV (77% of the rises' mean size). 40% of those layers were of O, CO, Cl or F, and 75% on pure metals. A full layer can jam, since a step's products need their whole size in it, which can give a false lack of growth. Growth can be very sensitive to those sizes: making one residue 7% smaller cut one cycle's a hundredfold, and giving fragments that differ only in H their own sizes, in place of one, moved some onsets by over 200 K, in several functionals alike. The model also assumes that H crowds only H, that bare metal atoms crowd only each other, that a co-reactant's own O, N, halogen, Si, B, Al or Zn species crowd only each other (but for O beside a halide or oxide precursor), and that all the rest crowd each other. In DFT's layers those groups do crowd each other. The assumption stands in for a real layer's defects and for reactions on top of it, so the groups' amounts can add up to more than a real face holds. One further run has a single group."}, "checks_against_measurements": ["This model missed our pass mark against published processes (70% of each outcome right, and temperatures within 50 K, better than guessing their median and 75% in order). So did an earlier version, whose cases guided its changes. It ran at its own doses, on flat faces, and is fitted to no case, but wasn't built blind to any. Growth counted, self-limited or not, at any temperature that the paper tried, unless one foreign solid stayed favoured. The figures are rev-vdW-DF2's. Its new cases are too few for a pass. Of 6 processes that grew the metal, it grew it in 3, but all of those are just old cases with one more dose. In 6 that grew an oxide or a nitride, it grew no metal, but nothing else either. For 7 precursors, its temperatures of decomposition were a mean 219 K from the published ones (42% of the absolute temperature; +162 K with its sign), or 120 K (23%; +40 K) if their carbon can become graphite, against 85 K for guessing their median. Many of the published ones are only upper bounds, and one is disputed. On the old cases, which are no test of the changes, it grew the metal in 19 of the 24 that did (RPBE in 4, and rev-vdW-DF2 in 2 if every adsorbate crowds every other), and wrongly in 3 of the 11 that didn't. It was off by 78 K (16%; +58 K) in 18 lowest reported temperatures of growth, against 47 K for guessing, and by 267 K (50%; +255 K) in 8 of decomposition, or 126 K (24%; +37 K) with graphite, against 86 K. Temperatures outside 50 to 650 °C count as those ends, and without graphite 9 of the 15 precursors didn't decompose below 650 °C. Most of the processes that grew the metal burn the ligands of Ru, Rh or Ir, and none confirms the model's growth from a chloride, or of a silicide or an aluminide.", "Against the tabulated enthalpies of 26 whole reactions of 12 precursors (halides, carbonyls and RuO₄), for each molecule of precursor, the mean absolute error was 1.57 eV (47% of the mean size) in rev-vdW-DF2, 1.59 (47%) in r²SCAN+rVV10, 1.94 (57%) in optB88-vdW and 1.76 (52%) in RPBE. Every one was too far uphill in every method, so the methods' spread doesn't show this error. VASP repeated three of them in all but RPBE, and was a further 0.05 to 0.36 eV uphill (2% to 13% of the error). In rev-vdW-DF2, 93 differences between them of over 0.3 eV (5.1 on average) were 15% off, and 95% had the right sign. So rev-vdW-DF2 missed our pass mark (0.5 eV and 15%). For 3 that burn two precursors' ligands, the mean absolute error was 5.53 eV (8.9% of the mean size) in rev-vdW-DF2, 4.46 (7.1%) in r²SCAN+rVV10, 5.67 (9.1%) in optB88-vdW and 4.88 (7.8%) in RPBE. So rev-vdW-DF2 missed our pass mark (the same).", "Against 15 barriers of small molecules on Ru, Rh, Ir and NiAl, derived from measurements (three are those of functionals that match molecular beams, one of them RPBE), the mean absolute error was 0.41 eV (46% of the mean size) in rev-vdW-DF2, 0.50 (55%) in r²SCAN+rVV10, 0.35 (39%) in optB88-vdW and 0.16 (18%) in RPBE. On average rev-vdW-DF2 put the 7 from the gas 0.56 eV (77%) too low, the 5 splittings on the surface 0.29 eV (31%) too low and the 3 recombinations 0.28 eV (22%) too high. In rev-vdW-DF2, 29 differences between them of over 0.2 eV (0.87 on average) were 58% off, and 86% had the right sign. So rev-vdW-DF2 missed our pass mark (0.2 eV and 25%, with differences under 50% off and 85% right in sign). RPBE met it. Trends between faces are barely tested. No measured case had a halogen, a precursor or a large ligand, or was on Mo or a silicide.", "Against 9 binding energies of H, O and small molecules on Ru, Rh and Ir, derived from measurements, the mean absolute error was 0.33 eV (29% of the mean size) in rev-vdW-DF2, 0.49 (43%) in r²SCAN+rVV10, 0.33 (29%) in optB88-vdW and 0.29 (25%) in RPBE. In rev-vdW-DF2, all of them were too strong. RPBE's error is mostly that of NH₃ and two alkanes, which it binds too weakly or not at all. In rev-vdW-DF2, 7 differences between them of over 0.2 eV (0.61 on average) were 25% off, and 100% had the right sign. So rev-vdW-DF2 missed our pass mark (0.2 eV and 25%, with differences under 50% off and 85% right in sign). Trends between faces are barely tested. No measured case had a halogen, a precursor or a large ligand, or was on Mo or a compound."], "this_network": {"fragments": 18, "steps": {"with a saddle": 13, "dropped, since a fragment of theirs falls apart by itself": 1}, "layers": 4}, "how_steps_are_given": "Each functional's list is the reaction energy and the barrier (electronic, in eV), and log10 of the rate constant per second at 200, 300 and 400 °C. All are for the bare face, and count from reactants that lie apart, so crowding changes them. A rate is the constant times each reactant's coverage, and a landing's is for one site at its dose's pressure. The bonds and the prefactor are rev-vdW-DF2's, and the prefactor goes with the electronic barrier at 300 °C. The lists of fastest steps rank only scissions, chosen transfers and desorption, and not additions or most other reverse steps, which may be faster.", "cycle": {"simulation": "rev-vdW-DF2's at 400 °C", "outcome": "no growth of Ru", "route": "A closed route for one unit of film, which doesn't run at any useful rate. It's pieced together from the commonest steps in any of that simulation's cycles, with a preference for taking up a co-reactant and for ordinary by-products.", "net": {"reaction": "Ru(PF3)5(g) + 15 H2(g) → Ru(s) + 5 PH3(g) + 15 HF(g)", "electronic energy, and free energy at 200, 300 and 400 °C with each gas at 1 bar, in eV": {"rev-vdW-DF2": [9.3, 5.83, 4.91, 4.02], "r²SCAN+rVV10": [10.5, 7.03, 6.11, 5.22], "optB88-vdW": [10.01, 6.54, 5.62, 4.73], "RPBE": [6.67, 3.19, 2.27, 1.39]}, "agreement": "The functionals agree on the sign at 300 °C, where they differ by up to 3.84 eV, or 81% of its mean size.", "by_other_methods": {"about": "Enthalpy at 298 K, partly from measurement. The gases and the solid's free atoms are in each method, in Gaussians, with rev-vdW-DF2's vibrations. The atoms condense by their elements' measured enthalpies of sublimation (CRC Handbook, 2000), and a compound forms from its elements in rev-vdW-DF2. It has no spin–orbit coupling, whose lowering of a heavy atom would put deposition further downhill. No rate or simulation uses it. Against the tabulated enthalpies of 12 reductions of gaseous halides and oxides by H₂, the mean absolute error was 0.46 eV (20% of the mean size) in ωB97M-V, 0.55 (23%) in ωB97M(2) and 0.35 (15%) in CCSD(T). So ωB97M-V missed our pass mark (0.5 eV and 15%). On the 26 reactions by which the slabs' methods were checked, the mean absolute error was 0.72 eV (21% of the mean size) in ωB97M-V, 0.85 (25%) in ωB97M(2) and 0.32 (9.4%) in CCSD(T). On the 3 that burn ligands, the mean absolute error was 1.68 eV (2.7% of the mean size) in ωB97M-V, 1.68 (2.7%) in ωB97M(2) and 0.32 (2.1%) in CCSD(T) (on the 1 that gave a value). No scored case had Rh or Ir.", "enthalpy_at_25_°C_eV": {"CCSD(T)": 9.1, "ωB97M-V": 9.56, "ωB97M(2)": 9.89}}}, "doses": [{"dose": "Ru(PF3)5", "sum": "Ru(PF3)5(g) → Ru(s) + 15 F* + 5 P*", "steps": [{"step": "Ru(PF3)5(g) → Ru(PF3)5*", "rev-vdW-DF2": [-0.51, 0.0, 3.5, 2.9, 2.4], "r²SCAN+rVV10": [-0.79, 0.0, 3.5, 3.5, 3.5], "optB88-vdW": [-0.74, 0.0, 3.5, 3.5, 3.5], "RPBE": [0.42, 0.42, -6.3, -5.2, -4.5]}, {"step": "Ru(PF3)5* → Ru(PF3)4* + PF3*", "rev-vdW-DF2": [-2.85, 0.44, 6.7, 7.5, 8.1], "r²SCAN+rVV10": [-3.44, 0.15, 9.8, 10.0, 10.2], "optB88-vdW": [-2.67, 0.4, 7.1, 7.8, 8.3], "RPBE": [-1.14, 1.64, -6.1, -3.1, -1.0], "bonds_at_the_saddle": "Ru–P 2.33 Å", "log10_prefactor": 11.4}, {"step": "Ru(PF3)4* → Ru(PF3)3* + PF3*", "rev-vdW-DF2": [-1.27, 0.03, 11.9, 11.9, 11.9], "r²SCAN+rVV10": [-1.18, 0.01, 12.0, 12.1, 12.1], "optB88-vdW": [-1.29, 0.05, 11.7, 11.7, 11.8], "RPBE": [-1.86, 0.07, 11.4, 11.5, 11.6], "bonds_at_the_saddle": "Ru–P 2.37 Å", "log10_prefactor": 12.2}, {"step": "Ru(PF3)3* → Ru(PF3)2* + PF3*", "rev-vdW-DF2": [-0.15, 0.42, 8.2, 8.9, 9.5], "r²SCAN+rVV10": [-0.29, 0.38, 8.6, 9.3, 9.8], "optB88-vdW": [-0.1, 0.4, 8.3, 9.0, 9.6], "RPBE": [0.03, 0.57, 6.5, 7.5, 8.3], "bonds_at_the_saddle": "Ru–P 3.30 Å", "log10_prefactor": 12.6}, {"step": "Ru(PF3)2* → Ru(PF3)* + PF3*", "rev-vdW-DF2": [-0.6, 8.4, 9.1, 9.6], "r²SCAN+rVV10": [-0.61, 0.47, 7.4, 8.3, 8.9], "optB88-vdW": [-0.58, 0.35, 8.8, 9.4, 9.9], "RPBE": [-0.52, 0.31, 9.1, 9.7, 10.1], "bonds_at_the_saddle": "Ru–P 3.33 Å", "log10_prefactor": 12.5}, {"step": "Ru(PF3)* → Ru* + PF3*", "rev-vdW-DF2": [-0.04, 0.44, 8.1, 8.9, 9.5], "r²SCAN+rVV10": [0.0, 0.52, 7.3, 8.3, 8.9], "optB88-vdW": [-0.04, 0.46, 7.9, 8.8, 9.4], "RPBE": [-0.13, 0.47, 7.9, 8.7, 9.3], "bonds_at_the_saddle": "Ru–F 3.34 Å", "log10_prefactor": 12.8}, {"step": "PF3* → PF2* + F*", "times": "5", "rev-vdW-DF2": [-0.05, 0.91, 3.2, 4.9, 6.1], "r²SCAN+rVV10": [-0.09, 0.92, 3.1, 4.8, 5.9], "optB88-vdW": [-0.01, 0.94, 2.9, 4.6, 5.8], "RPBE": [0.13, 1.07, 1.5, 3.5, 4.9], "bonds_at_the_saddle": "F–P 2.11 Å", "log10_prefactor": 12.9}, {"step": "PF2* → PF* + F*", "times": "5", "rev-vdW-DF2": [-0.2, 0.62, 6.5, 7.6, 8.4], "r²SCAN+rVV10": [-0.28, 0.7, 5.6, 6.9, 7.8], "optB88-vdW": [-0.19, 0.62, 6.5, 7.7, 8.5], "RPBE": [-0.06, 0.73, 5.4, 6.7, 7.6], "bonds_at_the_saddle": "P–F 2.14 Å", "log10_prefactor": 13.1}, {"step": "PF* → F* + P*", "times": "5", "rev-vdW-DF2": [0.04, 0.87, 4.0, 5.6, 6.7], "r²SCAN+rVV10": [-0.04, 0.96, 3.0, 4.8, 6.0], "optB88-vdW": [-0.01, 0.82, 4.6, 6.1, 7.1], "RPBE": [0.21, 0.98, 2.9, 4.7, 5.9], "bonds_at_the_saddle": "F–P 2.16 Å", "log10_prefactor": 13.3}, {"step": "Ru* → Ru(s)", "reaction_energy_eV": {"rev-vdW-DF2": -1.34, "r²SCAN+rVV10": -1.37, "optB88-vdW": -1.26, "RPBE": -1.24}}]}, {"dose": "H2", "sum": "15 H2(g) + 15 F* + 5 P* → 5 PH3(g) + 15 HF(g)", "steps": [{"step": "H2(g) → H2*", "times": "15", "rev-vdW-DF2": [-0.52, 0.0, 5.8, 5.7, 5.7], "r²SCAN+rVV10": [-0.69, 0.0, 5.8, 5.7, 5.7], "optB88-vdW": [-0.44, 0.0, 5.8, 5.7, 5.7], "RPBE": [-0.28, 0.0, 5.8, 5.7, 5.7]}, {"step": "H2* → 2 H*", "times": "15", "rev-vdW-DF2": [-0.71, 0.04, 13.0, 13.1, 13.1], "r²SCAN+rVV10": [-0.77, 0.02, 13.0, 13.1, 13.1], "optB88-vdW": [-0.67, 0.05, 13.0, 13.1, 13.1], "RPBE": [-0.66, 0.04, 13.0, 13.1, 13.1], "bonds_at_the_saddle": "H–H 1.18 Å", "log10_prefactor": 13.4}, {"step": "F* + H* → HF*", "times": "15", "rev-vdW-DF2": [0.79, 1.14, 1.8, 3.9, 5.3], "r²SCAN+rVV10": [0.95, 1.31, 0.1, 2.4, 4.1], "optB88-vdW": [0.78, 1.16, 1.6, 3.7, 5.2], "RPBE": [0.57, 1.05, 2.9, 4.7, 6.1], "bonds_at_the_saddle": "F–H 1.29 Å", "log10_prefactor": 13.9}, {"step": "HF* → HF(g)", "times": "15", "rev-vdW-DF2": [0.22, 0.22, 11.9, 12.2, 12.3], "r²SCAN+rVV10": [0.33, 0.33, 10.7, 11.2, 11.5], "optB88-vdW": [0.23, 0.23, 11.7, 12.0, 12.2], "RPBE": [-0.04, 0.0, 13.0, 13.1, 13.1], "log10_prefactor": 14.1}, {"step": "H* + P* → PH*", "times": "5", "rev-vdW-DF2": [0.6, 0.72, 5.9, 7.3, 8.2], "r²SCAN+rVV10": [0.63, 0.82, 4.9, 6.4, 7.5], "optB88-vdW": [0.57, 0.71, 6.1, 7.4, 8.3], "RPBE": [0.51, 0.65, 6.7, 7.9, 8.8], "bonds_at_the_saddle": "P–H 1.91 Å", "log10_prefactor": 13.6}, {"step": "PH* + H* → PH2*", "times": "5", "rev-vdW-DF2": [0.68, 0.91, 2.8, 4.6, 5.8], "r²SCAN+rVV10": [0.76, 0.99, 2.0, 3.9, 5.2], "optB88-vdW": [0.69, 0.83, 3.6, 5.2, 6.4], "RPBE": [0.66, 0.81, 3.8, 5.4, 6.5], "bonds_at_the_saddle": "P–H 1.45 Å", "log10_prefactor": 12.6}, {"step": "PH2* + H* → PH3*", "times": "5", "rev-vdW-DF2": [1.2, 1.25, -2.1, 0.5, 2.4], "r²SCAN+rVV10": [1.35, 1.39, -3.6, -0.7, 1.4], "optB88-vdW": [0.98, 1.06, -0.1, 2.2, 3.8], "RPBE": [0.95, 1.06, 0.0, 2.3, 3.9], "bonds_at_the_saddle": "P–H 1.44 Å", "log10_prefactor": 11.5}, {"step": "PH3* → PH3(g)", "times": "5", "rev-vdW-DF2": [1.64, 1.64, -1.2, 1.6, 3.6], "r²SCAN+rVV10": [1.85, 1.85, -3.4, -0.2, 2.0], "optB88-vdW": [1.61, 1.61, -0.8, 1.9, 3.8], "RPBE": [1.07, 1.07, 4.9, 6.6, 7.9], "log10_prefactor": 16.0}]}]}, "competing_reactions": {"fastest_steps_of_each_reactant_and_ligand": {"Ru(PF3)5*": [{"step": "Ru(PF3)5* → Ru(PF3)5(g)", "rev-vdW-DF2": [0.51, 0.51, 13.0, 13.1, 13.1], "r²SCAN+rVV10": [0.79, 0.79, 10.0, 11.2, 12.1], "optB88-vdW": [0.74, 0.74, 10.5, 11.6, 12.4], "RPBE": [-0.42, 0.0, 13.0, 13.1, 13.1], "log10_prefactor": 17.5}, {"step": "Ru(PF3)5* → Ru(PF3)4* + PF3*", "values": "as above"}], "H2*": [{"step": "H2* → 2 H*", "values": "as above"}, {"step": "H2* → H2(g)", "rev-vdW-DF2": [0.52, 0.52, 9.1, 9.9, 10.5], "r²SCAN+rVV10": [0.69, 0.69, 7.3, 8.5, 9.3], "optB88-vdW": [0.44, 0.44, 9.9, 10.6, 11.1], "RPBE": [0.28, 0.28, 11.6, 12.0, 12.3], "log10_prefactor": 14.5}], "PF3*": [{"step": "PF3* → PF2* + F*", "values": "as above"}, {"step": "PF3* → PF3(g)", "rev-vdW-DF2": [1.81, 1.81, -1.8, 1.3, 3.5], "r²SCAN+rVV10": [2.24, 2.24, -6.4, -2.5, 0.3], "optB88-vdW": [1.8, 1.8, -1.7, 1.5, 3.6], "RPBE": [1.21, 1.21, 4.6, 6.6, 8.0], "log10_prefactor": 17.2}]}, "the_precursor_alone": {"about": "One dose and purge of the precursor on the clean face at 400 °C, in rev-vdW-DF2's simulation.", "gases_given_off_less_taken_up_per_nm2": {"Ru(PF3)5(g)": -0.051}, "left_on_each_nm2": {"F*": 0.75, "P*": 0.24}, "one_of_its_routes": "Ru(PF3)5(g) → Ru(s) + 15 F* + 5 P*", "steps": [{"step": "Ru(PF3)5(g) → Ru(PF3)5*", "values": "as above"}, {"step": "Ru(PF3)5* → Ru(PF3)4* + PF3*", "values": "as above"}, {"step": "Ru(PF3)4* → Ru(PF3)3* + PF3*", "values": "as above"}, {"step": "Ru(PF3)3* → Ru(PF3)2* + PF3*", "values": "as above"}, {"step": "Ru(PF3)2* → Ru(PF3)* + PF3*", "values": "as above"}, {"step": "Ru(PF3)* → Ru* + PF3*", "values": "as above"}, {"step": "PF3* → PF2* + F*", "times": "5", "values": "as above"}, {"step": "PF2* → PF* + F*", "times": "5", "values": "as above"}, {"step": "PF* → F* + P*", "times": "5", "values": "as above"}, {"step": "Ru* → Ru(s)", "values": "as above"}]}, "by_thermodynamics": {"about": "Each reactant's most favourable overall reaction by itself or with the film, whatever its rate, among the calculated solids and this network's gases, by rev-vdW-DF2's free energy at 300 °C.", "Ru(PF3)5": {"reaction": "Ru(PF3)5(g) → Ru(s) + 5 PF3(g)", "electronic energy, and free energy at 200, 300 and 400 °C with each gas at 1 bar, in eV": {"rev-vdW-DF2": [2.3, -1.19, -1.85, -2.49], "r²SCAN+rVV10": [3.52, 0.03, -0.62, -1.26], "optB88-vdW": [2.31, -1.18, -1.83, -2.47], "RPBE": [1.59, -1.9, -2.55, -3.19]}, "agreement": "The functionals agree on the sign at 300 °C, where they differ by up to 1.93 eV, or 113% of its mean size."}, "H2": "none"}, "decomposition_in_the_gas": {"method": "Single points in Gaussian bases in our DFT code, on PBE0-D3(BJ) structures, for the single steps that a search with the learned potential OrbMol-v2 found likeliest. Saddles have transition-state theory's rates, and bonds that break without one a ceiling, from rejoining at every collision. The rates are for 10 Pa of the vapour in 100 Pa of N2, and are forward ones alone, so less is lost where the products rejoin. Surfaces, chains and routes of several steps aren't counted, and can be far faster. Against 5 measured rates of silanes' and aluminium alkyls' eliminations at high pressure, the rates were off by a mean factor of 18.1 in ωB97M-V, 19.8 in PBE0-D3(BJ) and 86.0 in r²SCAN-D4. As free-energy barriers, in ωB97M-V, 8 differences between them of over 0.2 eV (0.68 on average) were 29% off, and 100% had the right sign. So ωB97M-V missed our pass mark (tenfold, with differences under 50% off and 85% right in sign). No transition metal's rate was checked, nor the slowing at low pressure. These rates aren't in the simulation.", "Ru(PF3)5": {"fastest_at_400_°C": "Ru(PF3)5 → Ru(PF3)4 + PF3", "log10 of a ceiling on the calculated channels' forward rate per second at 200, 300 and 400 °C": {"ωB97M-V": [0.1, 3.6, 5.9], "PBE0-D3(BJ)": [-0.6, 3.0, 5.4], "r²SCAN-D4": [-0.4, 3.1, 5.6], "ωB97M(2)": [-1.1, 2.5, 5.1], "CCSD(T)": [0.0, 3.5, 5.9]}}, "H2": {"fastest_at_400_°C": "H2 → 2 H", "log10 of a ceiling on the calculated channels' forward rate per second at 200, 300 and 400 °C": {"ωB97M-V": [-39.8, -31.6, -25.8], "PBE0-D3(BJ)": [-38.0, -30.1, -24.5], "r²SCAN-D4": [-39.4, -31.3, -25.6], "ωB97M(2)": [-39.8, -31.6, -25.8], "CCSD(T)": [-40.2, -31.9, -26.1]}}}}, "simulated_growth": {"about": "Simulated every 25 °C. Growth is the metal's atoms a nm² in the last cycle, and counts from 0.15. It's unlimited, as in chemical vapour deposition, if it's over 30 or if a dose of the precursor by itself still deposits over a quarter as much after 200 to 1,900 s of it, on the shared steps, which lack any traps or routes that this cycle's add. That deposit may then still be changing, by tenfold or more. What one reactant deposits otherwise is named at about that share, and etching is a net loss of the metal. Such rates assume an endless supply of gas. Self-limited growth needn't be saturated, since the cycle may clear the residues that stop a reactant by itself. A window is where growth is self-limited, the metal's share of the deposit is within 9 at.% of the film's, the precursor doesn't go on depositing with its residues, and no foreign solid is named. One is named only if it's favoured at the end of every dose (in unlimited growth, of the precursor's), among the elements and the incomplete set of compounds, nearly all binary, that were calculated. The face also has to hold over one atom a nm² of each of its foreign elements, even if only in whole ligands, so a solid may be favoured within a window too. Of several, the one that gains most for each of its atoms is named, though another may be more stable. All four functionals put every checked deposition from a halide, a carbonyl or RuO4 too far uphill, by about half of its enthalpy's mean size, so a lack of growth, or etching, may be false even where they agree.", "rev-vdW-DF2": {"outcomes": {"50 to 650 °C": "no growth of Ru"}, "°C": [100, 150, 200, 250, 300, 350, 400], "Ru in a cycle": [0, 0, 0, 0, 0, 0, 0], "Ru from the precursor alone": [0, 0, 0, 0, 0, 0, 0.0098], "at_400_°C_where_the_cycles_give_no_growth": {"left_on_each_nm2": {"P*": 1.9}, "most_limiting_step": "The face is still slowly filling with P, of which the doses remove less than they bring."}}, "r²SCAN+rVV10": {"outcomes": {"50 to 650 °C": "no growth of Ru"}, "°C": [100, 150, 200, 250, 300, 350, 400], "Ru in a cycle": [0, 0, 0, 0, 0, 0, 0], "Ru from the precursor alone": [0, 0, 0, 0, 0.005, 0.017, 0.05], "at_400_°C_where_the_cycles_give_no_growth": {"left_on_each_nm2": {"P*": 5.2}, "most_limiting_step": "The face is still slowly filling with P, of which the doses remove less than they bring."}}, "optB88-vdW": {"outcomes": {"50 to 650 °C": "no growth of Ru"}, "°C": [100, 150, 200, 250, 300, 350, 400], "Ru in a cycle": [0, 0, 0, 0, 0, 0, 0], "Ru from the precursor alone": [0, 0, 0, 0.0085, 0.038, 0.11, 0.23], "still_changing_in_the_last_cycle": "525 to 650 °C", "at_400_°C_where_the_cycles_give_no_growth": {"left_on_each_nm2": {"P*": 4.0}, "most_limiting_step": "The face is still slowly filling with P, of which the doses remove less than they bring."}}, "RPBE": {"outcomes": {"50 to 650 °C": "no growth of Ru"}, "°C": [100, 150, 200, 250, 300, 350, 400], "Ru in a cycle": [0, 0, 0, 0, 0, 0, 0], "Ru from the precursor alone": [0, 0, 0, 0, 0, 0, 0], "at_400_°C_where_the_cycles_give_no_growth": {"left_on_each_nm2": {}}}, "rev-vdW-DF2, if every adsorbate crowds every other": {"50 to 650 °C": "no growth of Ru"}}, "one_simulated_cycle": {"about": "Cycle 100 of rev-vdW-DF2's simulation at 400 °C, on each nm². Only the largest amounts are given.", "doses": [{"dose": "Ru(PF3)5", "gases_given_off_less_taken_up": {}, "left_after_its_purge": {"P*": 1.9}}, {"dose": "H2", "gases_given_off_less_taken_up": {"HF(g)": 0.013, "H2(g)": -0.0065}, "left_after_its_purge": {"P*": 1.9}}]}, "simulated_window_up_to_400_°C": {"rev-vdW-DF2": "none", "r²SCAN+rVV10": "none", "optB88-vdW": "none", "RPBE": "none", "agreement": "No functional has one.", "rev-vdW-DF2, if every adsorbate crowds every other": "none"}}